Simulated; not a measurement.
{"formula": "VAs", "space_group": "P-6m2", "property": "Bader charges", "method": {"name": "r²SCAN, with Bader's analysis of the density", "program": "our DFT code", "known_error": "In our tests on over 100 crystals, our DFT code's and VASP's mean charges of an element differed by 0.01 e in the median, and by about 0.3 e at most, in perchlorates, where our DFT code's match a calculation with all the electrons."}, "notes": ["A Bader charge is not an oxidation state: in a salt it's usually smaller, and in an alloy it also counts how the atoms share the space.", "Our own script averages the atoms' charges, and gives any maximum of the density on a bond between two like atoms of a non-metal or metalloid to those atoms.", "Electrons between the atoms, as in an electride, count as an atom's unless the density has a maximum there."], "structure": {"cell": {"a": 3.249, "c": 3.278}, "sites": [["V", "1a", 0, 0, 0], ["As", "1d", "1/3", "2/3", 0.5]], "relaxed_in": "r²SCAN", "starting_structure": "a calculated one from the Open Quantum Materials Database"}, "values": {"mean_charges_e": {"V": 1.04, "As": -1.04}, "mean_basin_volumes_Å3": {"V": 10.8, "As": 19.2}}, "ground_state": {"method": "r²SCAN", "program": "our DFT code", "energy_above_hull_meV_per_atom": 147, "magnetic_order": "none"}, "notes_on_the_results": {"notes": ["The remaining notes are on the crystal's structure and ground state.", "The crystal lies 147 meV per atom above another structure of this formula, one from the Materials Project in space group Cmcm."]}, "run_times": {"this_property": ["Our DFT code, r²SCAN single point with Bader charges (2 atoms, 20×20×20 k-mesh): 23 s on 4 vCPUs (Intel Xeon)."]}}